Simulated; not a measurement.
{"series": "Si3H8* → SiH3SiH2* + SiH3* on CoSi(100)", "what_changes": "the layer that covers the face", "about": "These values are gathered from the members' own records, and the series may have further members that aren't given here. A pair of members is compared in the methods that have both. The methods disagree on it if two put it in opposite orders, each by more than any stated margin, and it's otherwise too close to tell if one is within that margin. Signs are counted likewise. A percentage is null where the mean size is within the margin. Agreement between methods doesn't show that they're right.", "quantities": [{"quantity": "the top above the free molecule, in eV", "methods_and_checks": ["Plane-wave PAW DFT. rev-vdW-DF2 made the structures and vibrations, from starts that learned potentials proposed, and r²SCAN+rVV10, optB88-vdW and RPBE are single points on those structures. optB88-vdW is close kin to rev-vdW-DF2, so their agreement shows little. RPBE has no dispersion, so it binds large fragments too weakly, to the slab and to each other. A star marks what is adsorbed. Energies are electronic, with no zero-point energy unless they say so. PET-MAD ran with D3 dispersion. A covered cell keeps its whole layer, and no barrier to getting through that is counted. Against 15 barriers of small molecules on Ru, Rh, Ir and NiAl, derived from measurements (three are those of functionals that match molecular beams, one of them RPBE), the mean absolute error was 0.41 eV (46% of the mean size) in rev-vdW-DF2, 0.50 (55%) in r²SCAN+rVV10, 0.35 (39%) in optB88-vdW and 0.16 (18%) in RPBE. On average rev-vdW-DF2 put the 7 from the gas 0.56 eV (77%) too low, the 5 splittings on the surface 0.29 eV (31%) too low and the 3 recombinations 0.28 eV (22%) too high. In rev-vdW-DF2, 29 differences between them of over 0.2 eV (0.87 on average) were 58% off, and 86% had the right sign. So rev-vdW-DF2 missed our pass mark (0.2 eV and 25%, with differences under 50% off and 85% right in sign). RPBE met it. Trends between faces are barely tested. No measured case had a halogen, a precursor or a large ligand, or was on Mo or a silicide. That check is of clean faces. Among spectators only two values were checked, water's binding among O on Ru and CO's barrier to burning among O on Rh (with 0.44 of a layer, against the measured 0.5), and the mean absolute error was 0.18 eV (20% of the mean size) in rev-vdW-DF2, 0.33 (37%) in r²SCAN+rVV10, 0.18 (21%) in optB88-vdW and 0.27 (30%) in RPBE. These are too few for a pass."], "members": [{"member": "none", "rev-vdW-DF2": -3.07, "r²SCAN+rVV10": -3.52, "optB88-vdW": -2.78, "RPBE": -1.66}, {"member": "iPr-dad*, 1 in the cell, or 0.6 a nm² (iPr-dad is 1,4-diisopropyl-1,4-diazabutadiene, C8H16N2)", "note": "Its own record lists doubts.", "rev-vdW-DF2": -3.14, "r²SCAN+rVV10": -3.59, "optB88-vdW": -2.87, "RPBE": -1.4}, {"member": "iPr-amd*, 2 in the cell, or 1.3 a nm² (iPr-amd is N,N'-diisopropylacetamidinate, C8H17N2)", "note": "Its own record lists doubts.", "rev-vdW-DF2": -2.8, "r²SCAN+rVV10": -3.25, "optB88-vdW": -2.57, "RPBE": -0.63}, {"member": "(Cp)*, 3 in the cell, or 1.9 a nm² (Cp is cyclopentadienyl, C5H5)", "note": "Its own record lists doubts.", "rev-vdW-DF2": -2.71, "r²SCAN+rVV10": -3.12, "optB88-vdW": -2.46, "RPBE": -1.01}, {"member": "(EtCp)*, 3 in the cell, or 1.9 a nm² (EtCp is ethylcyclopentadienyl, C7H9)", "note": "Its own record lists doubts.", "rev-vdW-DF2": -2.49, "r²SCAN+rVV10": -2.87, "optB88-vdW": -2.25, "RPBE": -0.77}, {"member": "acac*, 4 in the cell, or 2.6 a nm² (acac is acetylacetonate, C5H7O2)", "note": "Its own record lists doubts.", "rev-vdW-DF2": -0.48, "r²SCAN+rVV10": -0.84, "optB88-vdW": -0.38, "RPBE": 0.81}, {"member": "Me-amd*, 5 in the cell, or 3.2 a nm² (Me-amd is N,N'-dimethylacetamidinate, C4H9N2)", "note": "Its own record lists doubts. ", "r²SCAN+rVV10": 0.32, "optB88-vdW": 1.32, "RPBE": 4.31}, {"member": "CH2CHCH2*, 4 in the cell, or 3.4 a nm²", "note": "Its own record lists doubts. ", "rev-vdW-DF2": 0.67, "r²SCAN+rVV10": 0.45, "RPBE": 2.73}, {"member": "CO*, 4 in the cell, or 3.4 a nm²", "note": "Its own record lists doubts.", "rev-vdW-DF2": -1.85, "r²SCAN+rVV10": -2.12, "optB88-vdW": -1.74, "RPBE": -0.4}, {"member": "PF3*, 5 in the cell, or 4.3 a nm²", "note": "On the lowest proposed path DFT couldn't converge this step's saddle, so the barrier is only an estimate, which may be too high or too low. Its own record lists doubts.", "rev-vdW-DF2": 0.18, "r²SCAN+rVV10": 0.05, "optB88-vdW": 0.19, "RPBE": 1.76}, {"member": "Cl*, 10 in the cell, or 8.5 a nm²", "note": "On the lowest proposed path DFT found no saddle, and its products relaxed straight back to the reactants. The path may rise further, so the barrier is a lower bound for it. Its own record lists doubts.", "r²SCAN+rVV10": 2.62, "optB88-vdW": 2.14, "RPBE": 3.05}, {"member": "Si*, 16 in the cell, or 13.7 a nm²", "note": "Its own record lists doubts.", "rev-vdW-DF2": 0.37, "r²SCAN+rVV10": 0.4, "optB88-vdW": 0.42, "RPBE": 1.56}]}]}